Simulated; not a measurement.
{"formula": "LaPtGe3", "space_group": "P2/m", "property": "electric field gradients and quadrupole couplings", "method": {"name": "r²SCAN", "program": "dft", "known_error": "These runs use's own PAW data, which differ from the ground state's."}, "notes": ["The gradients are for atoms at rest. Vzz is the tensor's principal value of largest size. A coupling is the size of eQVzz/h, for the isotope's tabulated quadrupole moment Q (Stone, IAEA, INDC(NDS)-0833, 2021). A site's number counts its element's sites in the structure's order.", "Spin–orbit coupling is left out, which can move the gradients at and beside Pt. In our tests it moved some heavy elements' by next to nothing, and Bi's in Bi₂Se₃ by over half.", "We haven't compared a gradient at Pt with measurement, so the known error doesn't cover it."], "caution": "Some of these results are doubtful; see the notes after them.", "structure": {"cell": {"a": 4.351, "b": 4.301, "c": 11.436, "beta": 100.71}, "sites": [["La", "2m", 0.1699, 0, 0.3347], ["Pt", "2n", 0.4161, 0.5, 0.7787], ["Ge", "2m", 0.3721, 0, 0.8935], ["Ge", "2n", 0.0428, 0.5, 0.1091], ["Ge", "2n", 0.2782, 0.5, 0.5594]], "relaxed_in": "r²SCAN", "starting_structure": "a calculated one from the Alexandria database"}, "values": {"sites": {"La": {"Vzz_1e21_V_per_m2": 2.57, "asymmetry": 0.7, "isotope": "139La", "quadrupole_coupling_size_MHz": 12.8, "highest_NQR_line_MHz": 2.61}, "Pt": {"Vzz_1e21_V_per_m2": -11.6, "asymmetry": 0.05, "Vzz_axis": "towards a neighbouring Ge"}, "Ge1": {"Vzz_1e21_V_per_m2": -6.83, "asymmetry": 0.67, "isotope": "73Ge", "quadrupole_coupling_size_MHz": 32.4, "highest_NQR_line_MHz": 5.19}, "Ge2": {"Vzz_1e21_V_per_m2": 9.63, "asymmetry": 0.83, "isotope": "73Ge", "quadrupole_coupling_size_MHz": 45.6, "highest_NQR_line_MHz": 7.17}, "Ge3": {"Vzz_1e21_V_per_m2": 10.8, "asymmetry": 0.0, "isotope": "73Ge", "quadrupole_coupling_size_MHz": 51.0, "highest_NQR_line_MHz": 8.51}}}, "ground_state": {"method": "r²SCAN", "program": "dft", "energy_above_hull_meV_per_atom": 54, "magnetic_order": "none"}, "notes_on_the_results": {"notes": ["By Löwdin's projections in the DFT code, Pt's d orbitals hold 8.95 electrons, and dxy + dx²−y² − (dxz + dyz)/2 − dz² is −0.06, with z along the axis of Vzz. These counts move charge from anions to cations, so they compare only between sites with like neighbours, and to about 0.03 electron. A positive imbalance makes Vzz more positive, but uneven p orbitals, which aren't counted, often outweigh it.", "The gradient at Pt is what is left of large parts that cancel.", "At La, Ge1, Ge2 and Ge3, a coarser mesh of k-points may change the gradient by up to a quarter, or by 0.04 × 10²¹ V/m² where it is small.", "Where the asymmetry is near 1, Vzz's sign and axis say little.", "The remaining notes are on the crystal's structure and ground state.", "Another structure of this formula, one built by analogy with a form of LaNiGe₃, in space group I4mm, lies 43 meV per atom below the crystal."]}, "run_times": {"this_property": ["r²SCAN single point with electric field gradients (10 atoms, 1,920 k-points): 2.1 min on 16 vCPUs (Intel Xeon).", "r²SCAN single point with electric field gradients on a coarser k-mesh as a check (10 atoms, 960 k-points): 5.0 min on 4 vCPUs (Intel Xeon).", "r²SCAN single point (10 atoms, 420 k-points): 21 s on 16 vCPUs (Intel Xeon).", "Together these used 58 vCPU-minutes."]}}